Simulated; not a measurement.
{"series": "O between two crystals of Cu(001)", "what_changes": "its amount", "about": "These values are gathered from the members' own records, and the series may have further members that aren't given here. A pair of members is compared in the methods that have both. The methods disagree on it if two put it in opposite orders, each by more than any stated margin, and it's otherwise too close to tell if one is within that margin. Signs are counted likewise. A percentage is null where the mean size is within the margin. Agreement between methods doesn't show that they're right.", "quantities": [{"quantity": "the specific resistance at 300 K, in fΩ m²", "methods_and_checks": ["Landauer transmission at zero bias between perfect leads, by plane-wave DFT, with every method on one structure. The value is 1/G − (1/G₁ + 1/G₂)/2, where G₁ and G₂ are the ballistic conductances of the two leads alone. A join with foreign atoms is in the lowest form that was found with the conductors' faces free to rearrange, and not as a process would leave it. Leads of one conductor are aligned or twinned, so their clean join has no ordinary grain boundary and little or no resistance, whereas two conductors' has its own. Its values can differ twofold between nearly tied forms, or between repeats. This method missed its lab check. On sharp joins of 27 pairs of elemental metals, the main method differed from the resistances measured in cold, mostly sputtered multilayers by a factor of 1.8 on average, with 16 too high, and several off by over threefold. A magnet counted by a quarter of the sum of its two spins' resistances. Without the 4 pairs that mix most in those samples the mean factor was 1.6. Where two pairs' measurements differ by over 75%, it ordered them rightly 83% of the time. Through a layer of h-BN it was many orders of magnitude under the one measurement, whose transferred sheet may not have been in clean contact. We found no usable measurement for a conducting liner, a residue or a compound's join."], "members": [{"member": "about 3 O atoms per nm²", "note": "It has 3.5 per nm². From the bottom up, the repeat's layers of atoms around the O are 9 Cu / 9 Cu / 8 Cu + 2 O / 9 Cu / 9 Cu, with 1.8, 1.9, 1.9 and 1.8 Å between their mean heights. The plane there that the fewest bonds between the leads' atoms cross has 84% as many as in the lower crystal, counting a bond as fading from 2.6 to 2.91 Å. Other forms, in r²SCAN: 0.394 (0.02 J/m² higher) and 0.438 (0.09 J/m² higher).", "r²SCAN": 0.493, "PBEsol": 0.482, "LAK": 0.501}, {"member": "about 7.5 O atoms per nm²", "note": "It has 7.0 per nm². From the bottom up, the repeat's layers of atoms around the O are 9 Cu / 9 Cu + 2 O (over 0.8 Å) / 2 O / 9 Cu / 9 Cu, with 2.0, 1.3, 0.9 and 1.8 Å between their mean heights. The plane there that the fewest bonds between the leads' atoms cross has 43% as many as in the lower crystal, counting a bond as fading from 2.6 to 2.91 Å. Other forms, in r²SCAN: 0.975 (0.02 J/m² higher) and 1.04 (0.04 J/m² higher).", "r²SCAN": 0.881, "PBEsol": 0.833, "LAK": 0.904}, {"member": "about 15 O atoms per nm²", "note": "It has 15.6 per nm². From the bottom up, the repeat's layers of atoms around the O are 9 Cu / 9 Cu / 9 O + 8 Cu (over 2.6 Å) / 9 Cu / 9 Cu, with 1.8, 2.6, 2.5 and 1.8 Å between their mean heights. The plane there that the fewest bonds between the leads' atoms cross has 6% as many as in the lower crystal, counting a bond as fading from 2.6 to 2.91 Å. r²SCAN's resistance is with spin, and with moments of up to 0.3 μB at or near the join. Without spin the same structure has 3.61 fΩ m² (7% less). PBEsol and LDA lost those moments, which may be an artefact of r²SCAN, so the value without spin is the one to compare across methods. In PBEsol and LDA: some or all of the moments that the run started with faded. The largest moment between the leads is 0.3 μB in r²SCAN, 0.0 μB in PBEsol and 0.0 μB in LDA. Other forms, in r²SCAN: 3.44 (0.01 J/m² higher) and 3.79 (0.01 J/m² higher, and with no moments).", "r²SCAN": 3.88, "PBEsol": 3.22, "LDA": 3.28}], "agreement": {"margin": 0.02, "all methods": {"on_each_member's_sign": {"agree": 3, "disagree": 0}, "on_each_pair's_order": {"agree": 3, "disagree": 0}}, "PBEsol against r²SCAN": {"on_each_member's_sign": {"agree": 3, "disagree": 0}, "on_each_pair's_order": {"agree": 3, "disagree": 0}, "mean_difference": -0.24, "mean_absolute_difference_as_percent_of_the_mean_size": 13.7, "mean_absolute_difference_in_changes_between_members_as_percent_of_their_mean_size": 19.2}, "LAK against r²SCAN": {"on_each_member's_sign": {"agree": 2, "disagree": 0}, "on_each_pair's_order": {"agree": 1, "disagree": 0}, "mean_difference": 0.0155, "mean_absolute_difference_as_percent_of_the_mean_size": 2.3, "mean_absolute_difference_in_changes_between_members_as_percent_of_their_mean_size": 3.9}}}, {"quantity": "the least work of separation that was found, with the foreign atoms free to take either face, in J/m²", "methods_and_checks": ["Plane-wave DFT, at 0 K, with the other methods as single points. A join with foreign atoms is in the lowest form that was found with the conductors' faces free to rearrange, and not as a process would leave it. Leads of one conductor are aligned or twinned, so their clean join has no ordinary grain boundary and little or no resistance, whereas two conductors' has its own. Its values can differ twofold between nearly tied forms, or between repeats. The work of separation is the least that was found for a cut at the join, with the foreign atoms free to take any place on either face, so a fast crack may need more. The leads' atoms only relax after each such move, though that can rebuild a face. None comes from or goes to the bulk on parting, so the faces keep any vacancies of the join. Works of adhesion missed our lab check, on 12 similar pairs, nearly all with Cu. Clean cells at 0 K differed from the measurements, most of which were made hot, by 99% of their size on average (10 too high)."], "members": [{"member": "about 3 O atoms per nm²", "note": "It has 3.5 per nm². From the bottom up, the repeat's layers of atoms around the O are 9 Cu / 9 Cu / 8 Cu + 2 O / 9 Cu / 9 Cu, with 1.8, 1.9, 1.9 and 1.8 Å between their mean heights. The plane there that the fewest bonds between the leads' atoms cross has 84% as many as in the lower crystal, counting a bond as fading from 2.6 to 2.91 Å.", "r²SCAN": 2.52, "PBEsol": 2.66, "RPBE": 1.68}, {"member": "about 7.5 O atoms per nm²", "note": "It has 7.0 per nm². From the bottom up, the repeat's layers of atoms around the O are 9 Cu / 9 Cu + 2 O (over 0.8 Å) / 2 O / 9 Cu / 9 Cu, with 2.0, 1.3, 0.9 and 1.8 Å between their mean heights. The plane there that the fewest bonds between the leads' atoms cross has 43% as many as in the lower crystal, counting a bond as fading from 2.6 to 2.91 Å. On parting, 3 Cu of the leads moved by over 1 Å (up to 1.4), and the work includes whatever that rebuilding gains.", "r²SCAN": 1.55, "PBEsol": 1.6, "RPBE": 0.78}, {"member": "about 15 O atoms per nm²", "note": "It has 15.6 per nm². From the bottom up, the repeat's layers of atoms around the O are 9 Cu / 9 Cu / 9 O + 8 Cu (over 2.6 Å) / 9 Cu / 9 Cu, with 1.8, 2.6, 2.5 and 1.8 Å between their mean heights. The plane there that the fewest bonds between the leads' atoms cross has 6% as many as in the lower crystal, counting a bond as fading from 2.6 to 2.91 Å. On parting, 5 Cu of the leads moved by over 1 Å (up to 2.4), and the work includes whatever that rebuilding gains.", "r²SCAN": 0.92, "PBEsol": 0.78, "RPBE": 0.2}], "agreement": {"margin": 0.05, "all methods": {"on_each_member's_sign": {"agree": 3, "disagree": 0}, "on_each_pair's_order": {"agree": 3, "disagree": 0}}, "PBEsol against r²SCAN": {"on_each_member's_sign": {"agree": 3, "disagree": 0}, "on_each_pair's_order": {"agree": 3, "disagree": 0}, "mean_difference": 0.0167, "mean_absolute_difference_as_percent_of_the_mean_size": 6.6, "mean_absolute_difference_in_changes_between_members_as_percent_of_their_mean_size": 17.5}, "RPBE against r²SCAN": {"on_each_member's_sign": {"agree": 3, "disagree": 0}, "on_each_pair's_order": {"agree": 3, "disagree": 0}, "mean_difference": -0.777, "mean_absolute_difference_as_percent_of_the_mean_size": 46.7, "mean_absolute_difference_in_changes_between_members_as_percent_of_their_mean_size": 7.5}}}]}